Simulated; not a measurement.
{"formula": "Y2RhSi3", "space_group": "P6_3/mmc", "property": "barrier to an atom's migration", "of": {"atom": "Si", "mechanism": "interstitial", "path": "the easiest"}, "method": {"name": "r²SCAN in a supercell, on paths from nudged elastic bands in the learned potential PET-MAD", "program": "The DFT code, with UPET 0.3.1 and ASE 3.30 for the paths", "known_error": ""}, "notes": ["The barrier is the least energy, above the lowest form of one isolated interstitial, at which the hops that were found join into an endless path. The energy to make the interstitial, its binding to other defects, and zero-point motion are left out.", "The supercell has 72 atoms and repeats every 11.4 Å, with the crystal's lattice held. The interstitial is neutral, since the crystal is a metal.", "The potential's own figures and the hops' lengths come from structures that the learned potential PET-MAD relaxed and DFT didn't. The potential was trained on r²SCAN.", "Within one search, any second potential only recalculates the energies, with no atom moved, and its figures aren't given here.", "The search follows a limited number of forms and hops, and can miss a lower path.", "Fixed settings of the search for hops, unless a run says otherwise: BFGS relaxes the defect's forms to 0.015 eV/Å or for 150 steps, whichever comes first. Each hop is first relaxed halfway along, in up to 5 of the roomiest ways past the atoms in between. Only hops that may bear on a barrier, and a few more, get a band, by one of those ways. Another way gets one only if its middle lies below that band's top, so a lower way can be missed. A band starts with 5 to 9 images between its ends, and has springs of 1 eV/Å² and the improved tangent. FIRE moves it to 0.3 eV/Å or for 25 steps, and then, with its top image climbing and looser limits for the others, to 0.04 eV/Å or for 80 steps. A band that passes a resting place is split there. A top image that hasn't settled is then moved on its own, by BFGS. A hop is given up if its ends relax to other places, if over 0.12 eV/Å is left on its top image, or if an atom jumps over 2.2 Å between images. In a larger cell BFGS relaxes each form and saddle to 0.01 eV/Å or for 110 steps, with a saddle kept from moving along its unstable mode, or along its band if none is found. It counts as lost there if its fastest atom's distance to one of its 4 nearest neighbours changes by over 0.3 Å. Any band still running 120 minutes into the search is stopped, and so is any relaxation at 180 minutes.", "Fixed settings of the denser bands in PET-MAD: up to 12 hops that still have no saddle, and may decide the easiest path or the barrier that was asked for, get such bands from two starts, and keep the lower. Those have 7 to 35 images between their ends, whatever number the run has set, and springs of 5 eV/Å². FIRE moves them whole for up to 250 steps, and only then do their top images climb, by BFGS. They are given up 220 minutes into the search, and in this potential the search's other two limits on time are 180 minutes longer than usual.", "Fixed settings of DFT's correction of a hop: it takes up to 10 quasi-Newton steps, which start from the potential's force constants and move no atom over 0.2 Å. They end once the next is predicted to change the energy by under 0.02 eV, or 0.06 after the last that is allowed, and that change is added. A saddle whose first forces reach 0.15 eV/Å (rms) is also tested by a step off it, if any step is left."], "caution": "Some of these results are doubtful; see the notes after them.", "structure": {"cell": {"a": 8.139, "c": 7.965}, "sites": [["Y", "2b", 0, 0, 0.25], ["Y", "6h", 0.4927, 0.9854, 0.25], ["Rh", "4f", "1/3", "2/3", 0.5282], ["Si", "12k", 0.1672, 0.3344, 0.5001]], "relaxed_in": "r²SCAN", "starting_structure": "a calculated one from the Materials Project"}, "values": {"barrier_eV": 1.17, "path_crosses_the_crystal": "along c", "hops_calculated_in_DFT": [{"between": "form A and form B", "atoms_move_by_Å": [2.17, 2.14], "saddle_above_the_lowest_form_eV": 1.17}], "energy_above_the_lowest_form_eV": {"form B": 0.0, "form A": 0.0, "form C": 0.39}, "neighbours_of_the_atom_that_moves_farthest": {"at_the_limiting_saddle": "4 Si at 2.34 to 2.72 Å and 1 Rh at 2.38 Å", "nearest_other_atom_there": "Y at 2.73 Å"}, "by_the_learned_potential_alone": {"barrier_without_size_correction_eV": null, "energies_along_the_limiting_hop_without_size_correction_eV": [0.0, 0.22, 0.67, 0.9, 0.96, 0.6, 0.0], "limiting_hop_bows_by_Å": 0.4}}, "ground_state": {"method": "r²SCAN", "program": "dft", "energy_above_hull_meV_per_atom": 0, "magnetic_order": "none"}, "notes_on_the_results": {"notes": ["As the potential relaxes it in this supercell, without DFT, the interstitial can rest in several forms. Form A is at (0.46, 0.23, 0.25), with 2 Rh at 2.33 Å, 2 Si at 2.36 Å and 2 Y at 2.63 Å. Form B, which is as low, is at (0.22, 0.45, 0.25), with 2 Rh at 2.33 Å, 2 Si at 2.35 Å and 3 Y at 2.63 to 3.04 Å. Form C, which is 0.20 eV higher, is at (0.28, 0.64, 0.19), with 2 Rh at 2.22 Å, 2 Si at 2.59 Å and 3 Y at 2.63 to 2.84 Å.", "As the potential relaxes it, form C has equivalent places 0.6 Å apart, which the search counts as one. No saddle was sought for the step between them, so if the path needs that step, the barrier may be higher.", "The barrier isn't corrected for the strain between the defect and its periodic copies, which is often worth 0.1 eV. The potential's correction, from a cell of 288 atoms (18.1 Å), wasn't applied, since its energies shift there against each other by up to 0.29 eV, which is more than strain would explain, so the cell's size may matter more than usual. The potential's own barrier is about the same in both cells, at 0.96 and 0.99 eV.", "On the potential's interstitial and saddle, r²SCAN found forces of 0.14 eV/Å (rms). Relaxing them in r²SCAN moved atoms by up to 0.13 Å. That took 1 step for the interstitial and 1 step for the saddle.", "Of 16 candidate hops, the potential has a finished band for 11. The search dropped 5 of the 16 beforehand, for lying over about 5 eV halfway or for sliding to another resting place. With no correction for the cell's size, it has the limiting hop's top at 0.96 eV. The lowest hops that this calculation left to the potential are one from form B to form C, of 1.47 Å along ⟨2 −1 1⟩, with its top at 0.21 eV; one from form A to form A, of 2.58 Å along a, at 0.21 eV; one from form B to form B, of 2.69 Å along a, at 0.22 eV.", "Joining hops into one network in all three directions takes 1.52 eV, by a calculation that rests partly on structures which only the potential relaxed.", "The potential's own barrier has no value, since the interstitial's forms shift against each other by 0.29 eV between supercells of 72 and 288 atoms. Taken as they stand, its energies give 0.96 eV in this supercell."]}, "run_times": {"this_property": ["The learned potential PET-MAD, relaxations and nudged elastic bands for an interstitial's hops, then single points of the smaller cell in PET-OMat (73 atoms, at least 11 paths, minima and saddles relaxed again with 289 atoms): 27 min on 16 vCPUs (AMD EPYC).", "The learned potential PET-MAD, finite-difference Hessian to precondition DFT's steps, 4 runs (73 atoms): 63 to 68 s each on 4 vCPUs (AMD EPYC), summing to 4.3 min.", "r²SCAN single point, 8 runs (73 atoms, 50 k-points): 77 s to 2.1 min each on 16 vCPUs (AMD EPYC), summing to 13 min.", "Together these used 11 vCPU-hours."]}}